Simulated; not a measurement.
{"formula": "Zn3Te2Se", "space_group": "Cc", "property": "point defect", "of": {"defect": "Zn vacancy", "site": ["Zn", "4a", 0, 0.0751, 0]}, "method": {"name": "HSE06 supercell at one k-point, with the atoms held where r²SCAN+rVV10 left them after a search in PBEsol, and corrected for its size", "program": "VASP 6.6.1, with our DFT code for the band gap and the permittivities, and pydefect 0.10.1 for the correction", "known_error": "This sort of defect wasn't checked systematically, but donors' levels deeper than 0.1 eV were 0.3 eV from measured ones on average, and anion vacancies' 0.5 eV."}, "notes": ["Charges from +2 to −2 were calculated, in a supercell of 48 atoms whose images lie 11.1 Å apart. There, at one mean-value k-point, away from Γ, VASP relaxed 23 defect structures with PBEsol, and then, with r²SCAN+rVV10, the best at each charge that the defect held. A relaxation stops, often at its first step in the second functional, once it is predicted to gain under 4 meV more in the first or 8 meV in the second, and that gain is counted. One that runs out of steps may have up to 50 meV left. The size correction (after Kumagai and Oba) uses a static permittivity of 10.1 to 10.2 by axis. Of three sites it is on the one that is lowest at a charge of −2, by 0.02 and 0.05 eV in PBEsol. Its other charges were started only there, and on another site its levels may differ.", "A shallow level's depth isn't the hybrid's own, since the model takes its mass and permittivity from the study in r²SCAN.", "The remaining notes are on the crystal's structure and ground state.", "The gap in r²SCAN+rVV10 is typically 20 to 30% too narrow, by our tests.", "With spin–orbit coupling a gap in r²SCAN+rVV10 is usually too narrow, so it needn't be nearer the real one than the gap without."], "caution": "Some of these results are doubtful; see the notes after them.", "structure": {"cell": {"a": 7.269, "b": 12.589, "c": 7.265, "beta": 109.43}, "sites": [["Zn", "4a", 0, 0.0751, 0], ["Zn", "4a", 0.0044, 0.2396, 0.5187], ["Zn", "4a", 0.0268, 0.4165, 0.0199], ["Te", "4a", 0.3847, 0.0846, 0.1374], ["Te", "4a", 0.3854, 0.253, 0.6371], ["Se", "4a", 0.3853, 0.42, 0.1382]], "relaxed_in": "r²SCAN+rVV10", "starting_structure": "a calculated one from the Alexandria database"}, "values": {"host_band_gap_eV": 2.23, "stable_charges": [2, -1, -2], "transition_levels": [{"charges": "+2/-1", "above_valence_band_eV": 0.21, "below_conduction_band_eV": 2.01}, {"charges": "-1/-2", "above_valence_band_eV": 0.22, "below_conduction_band_eV": 2.01, "kind": "shallow acceptor"}]}, "ground_state": {"method": "r²SCAN+rVV10", "program": "our DFT code", "energy_above_hull_meV_per_atom": 13, "magnetic_order": "none"}, "notes_on_the_results": {"notes": ["VASP then ran HSE06 on four of the defect's structures and on the perfect cell, with the atoms held. Those are the states that were stable in r²SCAN or might become so, and the hybrid hasn't tested any other charge. The valence-band top is the perfect cell's highest level, moved by r²SCAN's step from its k-point to the true top, and the gap of 2.2 eV is HSE06's by our DFT code. These values leave out spin–orbit coupling, which narrows the ground state's gap by 0.21 eV.", "As the Fermi level rises through the gap, the defect's charge goes from +2 to −1, then −2. (+2/−1) lies 0.21 eV above the valence-band top and 2.01 eV below the conduction-band bottom. It takes more than one electron at once (negative U), and there the charge +1 lies 0.79 eV higher and 0 lies 0.16 eV higher by a hydrogen-like estimate. (−1/−2) is shallow: no deeper state of its hole was found, and a hydrogen-like model with a calculated band mass of 0.41 free-electron masses binds it by roughly 0.22 eV.", "Counting from the valence-band top, the study from r²SCAN+rVV10's energies, in the same gap, has (+2/−1) at 0.08 eV; (−1/−2) shallow, about 0.22 eV from the valence-band top by a hydrogen-like model.", "At a charge of −2, its 2 nearest Se (at first 2.47 Å away) move about 0.1 Å inwards, and its 2 nearest Te (at first 2.64 Å away) move about 0.2 Å inwards. At a charge of +2, one Te atom nearby moves 3.0 Å, into the empty site, and then has 2 Se at 2.75 to 2.80 Å and 1 Te at 2.87 Å.", "In HSE06 some of the charge is in a band at a charge of −1, so that state is left out.", "At a charge of 0 or above, the vacancy's holes can bond the anions around it in many ways. So further starting structures brought those anions together, or moved one towards the empty site. The most promising new structures, if any, were also relaxed in r²SCAN+rVV10, and count where it finds them clearly lower. A still lower one isn't ruled out. That near the valence-band top, and at so high a charge, (+2/−1) may not lie in the gap at all, given the error of the correction for the cell's size.", "These further numbers aren't settled. A state at a charge of −1 isn't counted, since some of the charge is in a band. If it is counted, then by HSE06's own states, at +2, +1, −1 and −2, (+2/−1) lies 0.08 eV above the valence-band top, and (−1/−2) lies 0.61 eV above the valence-band top. The energy of so spread a hole depends on the cell. At its one k-point, the perfect crystal's highest filled level lies 0.08 eV below the valence-band top, and the hole gains up to 0.10 eV by exchange with itself.", "At a charge of +2 it has in effect become Te on Zn's site beside a vacancy of Te. No barrier to that change was calculated, so a plain vacancy may persist, with other levels. Only the nearest neighbours are listed, so longer bonds may be left out."]}, "run_times": {"this_property": ["Our DFT code, r²SCAN single point, 2 runs (12 atoms): 22 s (5×5×5 k-mesh) and 29 s (36 k-points) on 4 vCPUs.", "Our DFT code, r²SCAN single point with band energies, 2 runs (12 atoms, 36 k-points): 11 s (bands at 83 k-points) and 11 s (bands at 19 k-points) on 16 vCPUs (AMD EPYC).", "Our DFT code, r²SCAN single point with band energies (12 atoms, 4×4×4 k-mesh, bands at 4 k-points): 25 s on 4 vCPUs (AMD EPYC).", "Our DFT code, HSE06 single point with band energies (12 atoms, 36 k-points, bands at 2 k-points): 2.5 min on 16 vCPUs (AMD EPYC).", "Our DFT code, r²SCAN DFPT Γ-point phonons, permittivity and Born charges with their ground state (12 atoms, 60 k-points, 5×5×5 k-mesh for the density and further k-points of its own for the field's response): 3.7 min on 16 vCPUs (AMD EPYC).", "pydefect, finite-size charge corrections, 17 runs: 1 to 2 s each on 4 vCPUs (AMD EPYC), summing to 32 s.", "Its runs, timed or not, include those on the perfect crystal, and the semilocal search for the defect's structures."]}}